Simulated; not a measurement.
{"material": "amorphous Ge₅₂Si₂₅La₂₃ oxide", "family": "optical oxide films and glasses", "design": {"base": "Ge", "second": "Si", "second_percent": 25, "third": "La", "third_percent": 23, "fourth": null, "fourth_percent": 0}, "nominal_atomic_percent": {"Ge": 18.02, "La": 7.97, "O": 65.34, "Si": 8.67}, "method": "One cell of this glass, which learned potentials quenched from the melt and DFT then relaxed. One cell's values scatter about the glass's. Springs kept the hot anions from pairing. So fast a quench leaves more disorder than a real glass has, and the composition may really crystallise or unmix. VASP then calculated the cells in r²SCAN+rVV10 at one k-point, without spin. A cell counts as relaxed if no force is over 0.15 eV/Å. A learned potential proposes how the ions follow a strain or a field, and directions in which it slides are pinned. That can leave one cell's modulus a fifth too high. The moduli are Voigt's averages, an upper bound. Neighbours are counted within 1.32 times the cation's usual distance to its three nearest anions, and their means are over the cations. The mean bond length averages each kind of bond's median. The formation energy is from the elements' crystals and molecules, whose runs had their own cutoff and k-meshes, with no correction. The electrons' responses are plain r²SCAN's. The spectrum is of independent electrons on a finer mesh, with the empty bands raised by HSE06's shift. Tauc's line is fitted where α is 30,000 to 200,000 per cm, and no gap is given where it ends well below the cells' lowest transitions. The index is at 633 nm, from ε∞ in a finite field, with that spectrum's dispersion.", "check_against_measurements": {"summary": "Against measurements on dense films and bulk glasses of oxides and oxynitrides, this method's mean error, and its root-mean-square error in a change, were: density 1% low and 5% (45 cases); Young's modulus 18% low and 21% (29 cases); index 1% high and 3% (34 cases); dielectric constant κ 3% low and 37% (76 cases); Tauc gap 13% low and 23% (31 cases, and 1 with no value). Over amorphous materials of all sorts, they were 1% high and 2% for 50 bond lengths, and 1% high and 13% for 53 coordination numbers. No formation energy or thermal conductivity was compared.", "properties": {"density": {"bar": "met", "least_change_taken_as_resolved": "12%"}, "Young's modulus": {"bar": "missed, with an error in a change of 21% (23% among films), against a bar of 11% and 64% for predicting no change", "least_change_taken_as_resolved": "26%"}, "refractive index": {"bar": "missed, with an error in a change of 4.1% among films, against a bar of 3.5% and 19% for predicting no change", "least_change_taken_as_resolved": "7%"}, "dielectric constant κ": {"bar": "missed, with an error in a change of 37% (45% among films), against a bar of 15% and 90% for predicting no change", "least_change_taken_as_resolved": "57%"}, "Tauc gap": {"bar": "missed, with an error in a change of 23%, against a bar of 9% and 39% for predicting no change", "least_change_taken_as_resolved": "26%"}, "mean bond length": {"bar": "missed, with an error in a change of 2.7% among films, against a bar of 2% and 22% for predicting no change", "least_change_taken_as_resolved": "4%"}, "mean coordination number": {"bar": "missed, with an error in a change of 13% (15% among films), against a bar of 10% and 69% for predicting no change", "least_change_taken_as_resolved": "17%"}}}, "atoms_in_the_cell": {"Ge": 18, "La": 8, "O": 66, "Si": 9}, "density_g_per_cm3": 4.342, "youngs_modulus_gpa": 64.043, "mean_coordination": 4.771, "mean_bond_length_angstrom": 1.979, "formation_energy_ev_per_atom": -2.507, "static_dielectric_constant": 10.193, "refractive_index": 1.756, "tauc_gap_ev": 5.5, "bulk_modulus_gpa": 58.449, "shear_modulus_gpa": 24.307, "electronic_dielectric_constant": 3.023, "hse06_gap_between_levels_at_gamma_ev": 4.858, "failures": [], "structure_from_the_learned_potential": {"cubic_cell_side_angstrom": 11.287, "positions_angstrom": {"Ge": [[1.098, 3.085, 9.546], [6.636, 5.075, 7.408], [3.132, 0.644, 8.899], [2.805, 4.325, 0.507], [9.823, 2.369, 6.123], [4.75, 7.458, 7.851], [6.172, 0.085, 10.676], [0.312, 7.339, 7.257], [7.355, 2.923, 9.848], [5.255, 2.127, 3.166], [7.718, 11.237, 6.101], [2.237, 1.444, 3.235], [2.12, 6.926, 9.812], [2.192, 5.411, 3.658], [5.903, 4.325, 0.865], [7.198, 6.943, 1.67], [10.533, 4.752, 8.24], [10.998, 0.031, 1.883]], "La": [[9.647, 5.632, 4.477], [8.529, 7.904, 9.319], [3.11, 10.614, 0.667], [6.725, 7.655, 5.07], [7.381, 10.546, 2.499], [2.937, 9.747, 5.727], [9.785, 5.34, 0.38], [2.132, 2.516, 6.343]], "O": [[9.52, 3.611, 7.308], [3.099, 0.242, 7.23], [8.828, 1.983, 9.868], [7.809, 7.325, 0.083], [5.753, 5.962, 1.393], [0.436, 9.999, 0.755], [7.375, 4.179, 11.115], [9.661, 7.95, 4.38], [4.689, 9.194, 8.313], [3.467, 6.731, 8.78], [5.515, 10.729, 0.872], [7.605, 10.075, 4.834], [4.439, 4.042, 11.236], [4.879, 3.043, 4.603], [8.455, 5.938, 2.371], [7.72, 5.766, 6.239], [0.995, 7.612, 1.741], [1.198, 2.811, 3.66], [2.788, 7.069, 3.633], [0.315, 10.615, 7.766], [8.95, 10.775, 7.319], [1.613, 8.198, 6.588], [10.475, 1.22, 3.144], [10.026, 10.029, 2.746], [10.837, 5.87, 6.726], [6.103, 6.447, 8.453], [7.084, 8.676, 7.403], [7.943, 0.041, 0.144], [2.595, 0.657, 4.714], [0.66, 6.772, 8.884], [6.187, 11.153, 7.028], [6.206, 3.078, 2.043], [2.717, 2.351, 8.777], [1.764, 11.13, 9.821], [3.078, 4.72, 5.036], [10.21, 8.473, 7.431], [3.718, 1.718, 2.312], [5.588, 5.716, 4.283], [0.117, 1.667, 9.153], [2.846, 4.579, 2.229], [8.275, 1.576, 5.779], [3.036, 9.349, 2.531], [4.585, 7.76, 6.144], [10.931, 4.124, 9.97], [0.528, 5.522, 3.945], [10.285, 1.041, 0.632], [0.906, 8.98, 3.927], [10.619, 10.216, 5.375], [6.807, 8.28, 2.72], [9.284, 5.794, 9.046], [9.995, 3.268, 4.573], [0.999, 4.03, 7.978], [10.128, 10.849, 9.853], [6.806, 10.21, 9.479], [10.529, 7.673, 11.08], [2.029, 5.695, 11.023], [6.064, 0.701, 3.597], [1.889, 8.424, 10.728], [0.082, 1.654, 6.266], [10.47, 3.825, 2.072], [6.108, 1.807, 10.302], [6.977, 3.636, 8.331], [1.822, 3.003, 11.199], [1.445, 0.514, 1.994], [5.092, 4.605, 6.667], [4.342, 0.052, 9.98]], "Si": [[9.266, 0.676, 10.735], [6.175, 9.851, 8.02], [0.491, 8.421, 0.408], [4.758, 4.63, 5.06], [10.564, 9.219, 4.09], [10.331, 10.045, 6.939], [10.841, 2.799, 3.226], [0.257, 0.084, 9.193], [1.954, 8.233, 2.9]]}}, "structure_relaxed_by_dft": {"cubic_cell_side_angstrom": 11.254, "positions_angstrom": {"Ge": [[1.075, 3.066, 9.543], [6.632, 5.064, 7.377], [3.136, 0.636, 8.899], [2.795, 4.277, 0.514], [9.814, 2.346, 6.122], [4.728, 7.428, 7.819], [6.163, 0.09, 10.657], [0.312, 7.31, 7.212], [7.343, 2.912, 9.791], [5.27, 2.16, 3.154], [7.681, 11.22, 6.1], [2.256, 1.467, 3.205], [2.114, 6.869, 9.758], [2.165, 5.371, 3.649], [5.879, 4.323, 0.834], [7.122, 6.954, 1.644], [10.492, 4.746, 8.218], [10.995, 0.022, 1.859]], "La": [[9.574, 5.586, 4.431], [8.503, 7.919, 9.29], [3.142, 10.488, 0.694], [6.716, 7.658, 5.047], [7.375, 10.531, 2.494], [2.916, 9.745, 5.688], [9.736, 5.335, 0.378], [2.169, 2.519, 6.352]], "O": [[9.485, 3.577, 7.309], [3.116, 0.25, 7.219], [8.806, 1.956, 9.797], [7.777, 7.376, 0.087], [5.681, 5.982, 1.297], [0.462, 9.957, 0.746], [7.359, 4.184, 11.051], [9.546, 7.925, 4.362], [4.688, 9.14, 8.354], [3.451, 6.638, 8.709], [5.514, 10.683, 0.89], [7.563, 10.052, 4.831], [4.419, 3.972, 11.185], [4.879, 3.051, 4.604], [8.364, 5.935, 2.361], [7.71, 5.733, 6.184], [1.06, 7.589, 1.728], [1.205, 2.835, 3.609], [2.774, 7.025, 3.669], [0.329, 10.566, 7.743], [8.924, 10.773, 7.321], [1.627, 8.174, 6.575], [10.468, 1.207, 3.123], [9.991, 9.989, 2.716], [10.794, 5.841, 6.675], [6.111, 6.444, 8.417], [7.074, 8.67, 7.371], [7.929, 0.067, 0.162], [2.618, 0.694, 4.696], [0.634, 6.739, 8.849], [6.148, 11.135, 7.029], [6.24, 3.131, 2.058], [2.711, 2.345, 8.795], [1.778, 11.062, 9.812], [3.047, 4.688, 5.036], [10.172, 8.448, 7.394], [3.739, 1.76, 2.286], [5.553, 5.723, 4.239], [0.116, 1.633, 9.152], [2.885, 4.576, 2.229], [8.251, 1.583, 5.747], [3.024, 9.355, 2.676], [4.579, 7.805, 6.116], [10.864, 4.097, 9.953], [0.491, 5.513, 3.888], [10.292, 1.042, 0.605], [0.846, 8.9, 3.946], [10.538, 10.198, 5.347], [6.718, 8.289, 2.697], [9.226, 5.786, 9.004], [9.986, 3.251, 4.572], [0.996, 4.018, 7.974], [10.096, 10.774, 9.829], [6.814, 10.187, 9.459], [10.517, 7.628, 11.057], [2.019, 5.645, 10.98], [6.091, 0.738, 3.592], [1.912, 8.376, 10.676], [0.112, 1.633, 6.257], [10.394, 3.818, 2.066], [6.09, 1.816, 10.283], [6.929, 3.597, 8.269], [1.775, 2.964, 11.215], [1.485, 0.489, 1.983], [5.063, 4.649, 6.647], [4.353, 0.037, 9.975]], "Si": [[9.256, 0.671, 10.69], [6.152, 9.824, 8.013], [0.52, 8.379, 0.4], [4.734, 4.64, 5.039], [10.48, 9.18, 4.077], [10.294, 10.026, 6.921], [10.809, 2.792, 3.211], [0.271, 0.051, 9.182], [1.945, 8.196, 2.948]]}}, "run_times": ["melt and quench on the learned potential PET-MAD-S 1.6 (with VASP's single points, to correct its pressure), 6 runs (98 to 101 atoms): 8,982 to 15,636 s each on 4 vCPUs (AMD EPYC, Intel Xeon).", "r²SCAN+rVV10 relaxation in VASP, 6 runs (98 to 101 atoms): 632 to 3,000 s each on 16 vCPUs (AMD EPYC, Intel Xeon).", "r²SCAN response to a field in VASP, 4 runs (98 to 101 atoms): 2,299 to 5,054 s each on 16 vCPUs (AMD EPYC, Intel Xeon).", "r²SCAN+rVV10 force constants in VASP, 4 runs (98 to 101 atoms): 1,823 to 2,235 s each on 16 vCPUs (AMD EPYC, Intel Xeon).", "r²SCAN+rVV10 elastic constants in VASP, 6 runs (98 to 101 atoms): 2,272 to 6,021 s each on 16 vCPUs (AMD EPYC, Intel Xeon).", "HSE06 levels in VASP, 4 runs (98 to 101 atoms): 452 to 561 s each on 16 vCPUs (AMD EPYC, Intel Xeon).", "r²SCAN optical spectrum in VASP, 4 runs (98 to 101 atoms): 707 to 1,950 s each on 16 vCPUs (AMD EPYC, Intel Xeon).", "r²SCAN response to a field in VASP (again, by damped steps, as the Born charges had missed their sum rule) (98 atoms): 2,429 s on 16 vCPUs (Intel Xeon)."]}